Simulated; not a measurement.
{"step": "RhCl3* + Si* → RhCl2* + SiCl*", "covered_by": "Si*, 20 in the cell, or 12.6 a nm²", "face": "MnP-type RhSi(011)", "about": "Part of a network of reactions for the thermal atomic layer deposition of RhSi on itself. The slab was cut from the crystal at rev-vdW-DF2's lattice (a = 5.570, b = 3.107, c = 6.393 Å), and is 7.0 Å thick, with its lowest 50% of atoms held and Si outermost. In rev-vdW-DF2 it had the lowest surface energy of 38 endings of 9 low-index faces that aren't polar, each in its smallest cell, at chemical potentials midway between those of the film's equilibria with its two neighbouring solids. In rev-vdW-DF2's tests of this slab with Cl, CO and an adatom, a finer k-mesh than the energies' moved an energy of adsorption by up to 0.02 eV (1.2%), and more held layers by 0.05 eV (3.8%), where the percentages are of those energies' mean size. The film is taken to be this form of the crystal, though it may grow in another, or be amorphous.", "method": "Plane-wave PAW DFT in our DFT code. rev-vdW-DF2 made the structures and vibrations, from starts that learned potentials proposed, and r²SCAN+rVV10, optB88-vdW and RPBE are single points on those structures. optB88-vdW is close kin to rev-vdW-DF2, so their agreement shows little. RPBE has no dispersion, so it binds large fragments too weakly, to the slab and to each other. A star marks what is adsorbed. Energies are electronic, with no zero-point energy unless they say so. PET-MAD ran with D3 dispersion. The slab is Rh48Si48, with its lowest 48 atoms held, in a cell of 1.58 nm² by 25 Å, with a dipole correction. Its k-mesh is 2×2 shifted for structures and 2×2 shifted for energies, which are extrapolated from a Gaussian smearing of 0.2 eV. Each energy had a search for lower electronic states. rev-vdW-DF2's also tested for a magnet, and the other methods have spin only where it found one. In a bond or a structure the slab's atoms are marked (s) and the layer's (l), and z is from the slab's highest atom under the layer alone. Atoms count as bonded within 1.22 times the sum of their covalent radii plus 0.1 Å, and hollows of different stacking aren't told apart. Wavenumbers are with the slab held still, so by the reduced mass the stretch of a bond to one of its atoms is too low, by up to about half where that atom is much the lighter. The layer is held still too, so the stretch of a heavy atom's bond to one of its light atoms can be several times too low. The layer serves as the surface. Its atoms stay near their places in the lowest arrangement found in which all touch the slab, and none of the slab's moves by over about 1.8 Å. Each energy is taken against that layer alone. Whatever the equation names is added to the whole layer. Whether such a layer would form, or last at a process's temperature, isn't tested here. Each reactant and product is at its lowest found, in a cell of its own with the whole layer.", "the_layer_alone_in_rev-vdW-DF2": {"copies_by_their_bonds": {"Si to 2 Rh and 1 Si": 8, "Si to 1 Rh and 1 Si": 7, "Si to 1 Si": 3, "Si to 2 Rh": 1, "Si to 1 Rh and 2 Si": 1}, "contacts_of_bonding_length_between_copies": {"Si–Si": 27}}, "search": "The learned potential PET-MAD began 36 scans and 80 guesses with the bonds half made, and refined the lowest. DFT tried 1 of its lowest paths, and a lower one may exist. Moves between sites are taken to be faster than the step.", "known_errors": ["Against 15 barriers of small molecules on Ru, Rh, Ir and NiAl, derived from measurements (three are those of functionals that match molecular beams, one of them RPBE), the mean absolute error was 0.41 eV (46% of the mean size) in rev-vdW-DF2, 0.50 (55%) in r²SCAN+rVV10, 0.35 (39%) in optB88-vdW and 0.16 (18%) in RPBE. On average rev-vdW-DF2 put the 7 from the gas 0.56 eV (77%) too low, the 5 splittings on the surface 0.29 eV (31%) too low and the 3 recombinations 0.28 eV (22%) too high. In rev-vdW-DF2, 29 differences between them of over 0.2 eV (0.87 on average) were 58% off, and 86% had the right sign. So rev-vdW-DF2 missed our pass mark (0.2 eV and 25%, with differences under 50% off and 85% right in sign). RPBE met it. Trends between faces are barely tested. No measured case had a halogen, a precursor or a large ligand, or was on Mo or a silicide.", "In all 26 whole reactions that were checked against tabulated enthalpies (of metal halides, carbonyls and RuO₄), all four methods put the way from the gaseous precursor to the film too far uphill, by a mean 1.6 to 1.9 eV a molecule (47% to 57% of the mean size). Their spread doesn't show this error, and how it's shared among the steps is unknown.", "That check is of clean faces. Among spectators only two values were checked, water's binding among O on Ru and CO's barrier to burning among O on Rh (with 0.44 of a layer, against the measured 0.5), and the mean absolute error was 0.18 eV (20% of the mean size) in rev-vdW-DF2, 0.33 (37%) in r²SCAN+rVV10, 0.18 (21%) in optB88-vdW and 0.27 (30%) in RPBE. These are too few for a pass.", "A lower arrangement may exist. A fragment that is no step's reactant has seldom had such a start.", "Of 161 random states and tops on covered faces, a search twice as long from another seed found one lower by over 0.1 eV for 29 (18%), by 1.12 eV at most, and only a higher one for 25. It found one for 1 of the 2 that had none.", "In 14 random cases with no spin in the narrower cells, VASP's r²SCAN+rVV10 gave the saddles' heights over their two ends within 0.008 eV of this program's on average (1.0% of their mean size), and 0.04 eV at worst."], "outcome": "The top is a saddle that was converged on DFT's forces, with a negative curvature along its mode. DFT relaxations from its two sides gave the structures before and after it. Those could stop at 0.05 eV/Å, so either may be a shelf and no true minimum.", "top_above_the_reactants_eV": {"covered": {"rev-vdW-DF2": 2.16, "r²SCAN+rVV10": 2.41, "optB88-vdW": 2.19, "RPBE": 2.38, "range": "0.25 eV, 11% of their mean size (0.25 eV without RPBE)"}}, "rise_of_the_top_from_the_clean_face_eV": {"rev-vdW-DF2": 1.15, "r²SCAN+rVV10": 1.1, "optB88-vdW": 1.23, "RPBE": 1.43, "range": "0.33 eV, 27% of their mean size (0.13 eV without RPBE)", "signs": "agree"}, "rates": {"about": "By transition-state theory, at kT/h over the highest in free energy of the top and the two sides, with no tunnelling, diffusion or count of equivalent paths. Where two fragments meet, a constant is per site, and is to be multiplied by both coverages. The adsorbate's atoms vibrate harmonically on a rigid slab, with imaginary modes and those under 50 cm⁻¹ raised to that, which understates the entropy of what is loosely bound. They leave out the layer's own vibrations and the entropy of its arrangements. The products apart have no energy here, so no rise to them is counted.", "°C": [200, 300, 400], "forward": {"rev-vdW-DF2_zero_point_change_to_the_top_eV": -0.02, "rev-vdW-DF2_prefactor_over_the_top_at_300_°C_per_s": "7.5e+12", "log10_rate_constant_per_s": {"rev-vdW-DF2": [-10.0, -5.9, -3.1], "r²SCAN+rVV10": [-12.6, -8.1, -5.0], "optB88-vdW": [-10.3, -6.2, -3.4], "RPBE": [-12.3, -7.9, -4.8], "range": [2.6, 2.2, 1.9], "range_without_RPBE": [2.6, 2.2, 1.9]}}}, "in_rev-vdW-DF2": {"apart": {"RhCl3*": "Rh to 1 Rh and 3 Si; Cl to 1 Si (×2)", "Si*": "Si to 4 Si"}, "along_the_path": {"before": {"eV_against_the_top_on_the_structures_mesh": -0.23, "parting_Rh1–Cl4_Å": 2.75, "forming_Cl4–Si5_Å": 3.9, "bonded": "Rh to 3 Si; Cl to 1 Si (×2); Si to 3 Si"}, "top": {"eV_against_the_top_on_the_structures_mesh": 0.0, "parting_Rh1–Cl4_Å": 2.49, "forming_Cl4–Si5_Å": 2.83, "bonded": "Rh to 3 Si; Cl to 1 Si; Si to 3 Si"}, "after": {"eV_against_the_top_on_the_structures_mesh": -2.51, "parting_Rh1–Cl4_Å": 3.86, "forming_Cl4–Si5_Å": 2.09, "bonded": "Rh to 2 Rh and 4 Si; Cl to 1 Si (×2); Si to 3 Si"}}, "at_the_top": {"bonds_to_the_slab_Å": {"Rh1–Si(l)": [2.3, 2.37], "Rh1–Si(s)": [2.34], "Cl2–Si(l)": [2.16], "Si5–Si(l)": [2.43, 2.46], "Si5–Si(s)": [2.54]}, "own_bonds_Å": {"Rh1–Cl2": 2.75, "Rh1–Cl3": 2.34, "Rh1–Cl4": 2.49}, "bader_charge_e": -1.82, "bader_charges_e": {"Rh1": -0.44, "Cl2": -0.66, "Cl3": -0.49, "Cl4": -0.53, "Si5": 0.3}, "work_function_eV": {"the_layer_alone": 4.66, "with_it": 5.11}, "wavenumbers_cm-1": "39i 57 74 94 98 104 125 145 160 191 210 228 245 278 294", "structure_Å": "Rh1 0.00 0.00 2.00; Cl2 -0.93 2.38 3.01; Cl3 -1.51 -1.15 3.36; Cl4 2.00 -0.18 3.47; Si5 2.54 2.46 2.62; Si(s) -0.70 -0.81 -0.08; Si(l) 1.07 -1.92 1.31; Si(l) -1.55 1.56 1.11; Si(s) 2.01 1.83 0.22; Si(l) 4.38 3.52 1.43; Si(l) 1.84 4.61 1.63"}}, "notes": ["The equation's Si* is a further atom on the whole layer, which is often bound more weakly than the layer's own, and its coverage isn't the layer's. Handing the same piece to the layer's own atoms is another step, the plain splitting.", "Past the top further bonds part, to give Rh(SiCl)Cl* + Cl*, so the path doesn't end at the equation's products."], "doubts": ["Some of these results are doubtful; see the notes after them."], "notes_on_the_results": {"doubts": ["RhCl3* moves an atom of the slab or the layer by 1.42 Å, so it doesn't simply lie on the face as that was cut.", "On PET-MAD 75 of 112 starts of RhCl3* broke up, so it may split as it lands. Its state is only the lowest that stayed whole.", "Si* moves an atom of the slab or the layer by 1.24 Å, so it doesn't simply lie on the face as that was cut.", "The top moves an atom of the slab or the layer by 1.31 Å, so it doesn't simply lie on the face as that was cut."]}, "run_times": ["a search for a fragment's layers with the learned potential PET-MAD (132 atoms): 6,828 s on 16 vCPUs (AMD EPYC).", "anneals by molecular dynamics, and relaxations with a learned potential, and not DFT (116 atoms): 104 s on one shared H100.", "relaxations with a learned potential, and not DFT (116 atoms): 1 s on one shared H100.", "rev-vdW-DF2 relaxation of a slab in our DFT code, 5 runs (116 atoms): 104 to 247 s each on 16 vCPUs (AMD EPYC, Intel Xeon).", "rev-vdW-DF2 single point on a slab in our DFT code, with a search for lower electronic states, 4 runs (116 to 121 atoms): 42 to 441 s each on 16 vCPUs (AMD EPYC, Intel Xeon).", "a search for a fragment's poses with the learned potential PET-MAD (120 atoms): 1,788 s on 16 vCPUs (Intel Xeon).", "a search for a step's saddles with the learned potential PET-MAD (121 atoms): 5,662 s on 16 vCPUs (Intel Xeon).", "rev-vdW-DF2 search for a saddle and its ends in our DFT code, with the learned potential PET-MAD choosing the steps (121 atoms): 1,419 s on 16 vCPUs (Intel Xeon).", "r²SCAN+rVV10 single point on a slab in our DFT code, with a search for lower electronic states, 2 runs (116 to 121 atoms): 243 to 254 s each on 16 vCPUs (AMD EPYC, Intel Xeon).", "optB88-vdW single point on a slab in our DFT code, with a search for lower electronic states, 2 runs (116 to 121 atoms): 49 to 74 s each on 16 vCPUs (AMD EPYC, Intel Xeon).", "RPBE single point on a slab in our DFT code, with a search for lower electronic states, 2 runs (116 to 121 atoms): 36 to 41 s each on 16 vCPUs (AMD EPYC, Intel Xeon).", "rev-vdW-DF2 force constants of an adsorbate by finite differences in our DFT code (121 atoms): 821 s on 16 vCPUs (Intel Xeon)."]}